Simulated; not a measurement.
{"formula": "CaMg3(CO3)4", "space_group": "R32", "property": "point defect", "of": {"defect": "Mg on Ca's site"}, "method": {"name": "HSE06 supercell at one k-point, with the atoms held where r²SCAN left them after a search in PBEsol, and corrected for its size", "program": "VASP 6.6.1, with our DFT code for the band gap and the permittivities, and pydefect 0.10.1 for the correction", "known_error": "This sort of defect wasn't checked systematically, but donors' levels deeper than 0.1 eV were 0.3 eV from measured ones on average, and anion vacancies' 0.5 eV."}, "notes": ["Charges from +2 to −2 were calculated, in a supercell of 80 atoms whose images lie 9.5 Å apart. There, at one mean-value k-point, away from Γ, VASP relaxed 15 defect structures with PBEsol, and then, with r²SCAN, the best at each charge that the defect held. A relaxation stops, often at its first step in the second functional, once it is predicted to gain under 4 meV more in the first or 8 meV in the second, and that gain is counted. One that runs out of steps may have up to 50 meV left. The size correction (after Kumagai and Oba) uses a static permittivity of 7.8 to 8.5 by axis.", "An electron that might trap itself beside it wasn't sought.", "The remaining notes are on the crystal's structure and ground state.", "The gap in r²SCAN is typically 20 to 30% too narrow, by our tests."], "caution": "Some of these results are doubtful; see the notes after them.", "structure": {"cell": {"a": 9.507, "c": 7.773}, "sites": [["Ca", "3a", 0, 0, 0], ["Mg", "9d", 0.5438, 0, 0], ["C", "3b", 0, 0, 0.5], ["C", "9e", 0.4553, 0, 0.5], ["O", "9e", 0.5909, 0, 0.5], ["O", "9e", 0.8649, 0, 0.5], ["O", "18f", 0.0106, 0.2088, 0.1826]], "relaxed_in": "r²SCAN", "starting_structure": "a measured one from the Crystallography Open Database"}, "values": {"stable_charges": null, "transition_levels": null}, "ground_state": {"method": "r²SCAN", "program": "our DFT code", "energy_above_hull_meV_per_atom": 5, "magnetic_order": "none"}, "notes_on_the_results": {"notes": ["VASP then ran HSE06 on four of the defect's structures and on the perfect cell, with the atoms held. Those are the states that were stable in r²SCAN or might become so, and the hybrid hasn't tested any other charge. The valence-band top is the perfect cell's highest level, moved by r²SCAN's step from its k-point to the true top, and the gap of 7.0 eV is HSE06's by our DFT code.", "Its levels in HSE06 aren't settled, since the study in r²SCAN, with self-interaction taken out, traps a hole on it, and the hybrid binds it less than that study does, and by under 0.6 eV if at all, on a structure from that study.", "Counting from the valence-band top, the study from r²SCAN's energies, in the same gap, has (+1/0) at 0.87 eV; (0/−1) at 6.31 eV; (−1/−2) at 6.33 eV. That study's energy at a charge of +1 isn't plain r²SCAN's, whose self-interaction tends to spread a carrier. The trapped hole's energy is taken from its orbital, as calculated in the same structure without that carrier. Not all of that study's levels are settled.", "These further numbers aren't settled. By HSE06's own states, at +1, 0, −1 and −2, (+1/0) lies 0.19 eV inside the valence band, and (0/−2) lies 0.59 eV below the conduction-band bottom. The energy of so spread a hole depends on the cell. At its one k-point, the perfect crystal's highest filled level lies 0.02 eV below the valence-band top, and the hole gains up to 0.16 eV by exchange with itself."]}, "run_times": {"this_property": ["Our DFT code, r²SCAN single point (20 atoms, 54 k-points): 12 s on 4 vCPUs (AMD EPYC).", "Our DFT code, HSE06 single point with band energies (20 atoms, 3×3×3 k-mesh, bands at 4 k-points): 36 s on 16 vCPUs (AMD EPYC).", "Our DFT code, r²SCAN single point with band energies (20 atoms, 100 k-points, bands at 4 k-points): 14 s on 4 vCPUs (AMD EPYC).", "Our DFT code, r²SCAN DFPT Γ-point phonons, permittivity and Born charges with their ground state (20 atoms, 54 k-points, further k-points of its own for the field's response): 31 s on 16 vCPUs (AMD EPYC).", "pydefect, finite-size charge corrections, 20 runs: 2 to 5 s each on 4 vCPUs, summing to 50 s.", "Its runs, timed or not, include those on the perfect crystal, and the semilocal search for the defect's structures."]}}